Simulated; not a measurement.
{"guest": "H", "face": "Al₃Ti(110)", "about": "H on the face and between the atoms under it. That bears on whether it gathers at the face of a growing film of Al3Ti, or is buried in it. The face was cut from the crystal with a = 3.83, c = 8.61 Å, with Al outermost.", "coverage": "1 H atom in the cell, or 1.4 on each nm²", "method": "Plane-wave PAW DFT in VASP 6.6.1, with its usual datasets at 450 eV. rev-vdW-DF2 made the structures, from the proposals of the learned potential PET-MAD. RPBE, BEEF-vdW and r²SCAN+rVV10 are single points on those, with all lengths scaled to each one's own lattice. The face is an ideal one, in a small cell with no other defect, and energies are electronic unless they say otherwise. The slab is Al42Ti12, 10.8 Å thick with its lowest 18 atoms held, in a cell of 0.70 nm² by 24.3 Å. Its k-mesh is 3×3 for structures and 4×4 shifted for energies, which are extrapolated from a Gaussian smearing of 0.2 eV, and have a dipole correction. The slab's runs have no spin, and each state was tested for a magnet from one start in rev-vdW-DF2. Against rev-vdW-DF2's, lengths are +1.0% in RPBE, +0.1% in BEEF-vdW, -0.4% in r²SCAN+rVV10. A depth is measured from the surface that a ball of radius 4 Å traces as it rolls over the film's nuclei. An atom is on the face where that is negative, shallow down to 2.15 Å, and deep from there to 5 Å.", "search": "PET-MAD relaxed 224 starts of the atom, on the face and under it, and found 15 minima that leave the other atoms on their sites. DFT relaxed the lowest few of each zone, and also started in up to three shallow holes where PET-MAD has no minimum. A zone's state is the lowest that ended there. Any structure in which whole planes of the film had slid was set aside, even if lower, since these values are for the unfaulted film. PET-MAD then tried 32 bands between near minima, and 48 pushes of the atom. A top is the highest saddle that DFT converged on the lowest route that was found between two states, and was followed down on both sides. A route may begin at any site on the face whose depth is less than −0.8 Å, since moves along the face are taken to be easier. A lower state or route may exist, and a hop this near the face needn't have the bulk's barrier.", "known_errors": ["Our check against measurements, mostly quoted ones, had only lone atoms in pure metals, with no halogen and only two on a lattice site. It added the interstitials' zero-point energies. For the deepest H's energy against the enthalpy of solution in the bulk, in 14 cases (H), rev-vdW-DF2 was off by a mean 0.11 eV (24% of their mean size), and by 21% in the changes between them, which met our mark. The first figure is 42% in RPBE, 52% in BEEF-vdW and 23% in r²SCAN+rVV10. For the face's state against the deepest, beside the enthalpy of segregation, in 15 cases (C, S, Si and H), rev-vdW-DF2 was off by a mean 0.29 eV (23% of their mean size), and by 56% in the changes between them, which missed our mark. The first figure is 25% in RPBE, 25% in BEEF-vdW and 30% in r²SCAN+rVV10. Those on a lattice site were off by 0.70 eV (50%) and 0.75 eV (79%), against measurements that we had marked beforehand as weak.", "For the barriers against measured ones, most of which are of diffusion in the bulk and were set beside the inner hop's, in 15 cases (C, H, N and O), rev-vdW-DF2 was off by a mean 0.24 eV (18% of their mean size), and by 34% in the changes between them, which missed our mark. The first figure is 17% in RPBE, 19% in BEEF-vdW and 19% in r²SCAN+rVV10.", "In random samples, the differences between a case's states and tops moved by a mean 0.01 eV (1% of their mean size) and at most 0.10 eV, in 174 cases, with two more k-points each way in rev-vdW-DF2. Lone atoms' formation energies then moved by a mean 0.01 eV (1% of their mean size) and at most 0.14 eV, in 171 cases. The Bader charges' grid wasn't tested.", "Our DFT code, a second code with its own datasets, differed on the energies between states and tops by a mean 0.02 eV (1% of their mean size) and at most 0.14 eV, in 122 cases, and in r²SCAN+rVV10 by a mean 0.02 eV (1% of their mean size) and at most 0.15 eV, in 122 cases. It didn't repeat the formation energies.", "On lattice sites, a larger slab moved those differences in rev-vdW-DF2 by a mean 0.11 eV (13% of their mean size) and at most 0.53 eV, in 18 cases, and the formation energies by a mean 0.09 eV (5% of their mean size) and at most 0.59 eV, in 20 cases.", "Between the atoms, a larger slab moved those differences in rev-vdW-DF2 by a mean 0.08 eV (4% of their mean size) and at most 0.37 eV, in 9 cases, and the formation energies by a mean 0.05 eV (4% of their mean size) and at most 0.20 eV, in 9 cases.", "With three times the starts, on the same potential, 1 of 119 states and 1 of 15 tops were new or over 0.05 eV lower."], "states": {"on the face": {"formation_energy_eV": {"from": "½ H2, in the gas", "rev-vdW-DF2": -0.16, "RPBE": 0.01, "BEEF-vdW": 0.0, "r²SCAN+rVV10": -0.17, "range": "0.18 eV, of values near zero", "signs": "too near zero to tell"}, "in_rev-vdW-DF2": {"depth_Å": -0.7, "height_over_the_clean_face's_outermost_atoms_Å": 0.04, "nearest_neighbours_Å": {"Al": [1.84, 1.9], "Ti": [1.89]}, "bader_charge_e": -0.88, "largest_move_of_a_film_atom_Å": 0.13, "strain_energy_of_the_film_without_its_guests_on_the_structures_mesh_eV": 0.11, "wavenumbers_cm-1": "723 818 1180", "it_and_its_neighbours_Å": "H 0.00 0.00 0.04; Al -0.94 1.59 0.02; Ti -1.02 -0.99 -1.20; Al 1.41 0.21 -1.21"}}, "shallow": {"formation_energy_eV": {"from": "½ H2, in the gas", "rev-vdW-DF2": 0.1, "RPBE": 0.29, "BEEF-vdW": 0.31, "r²SCAN+rVV10": 0.12, "range": "0.21 eV, 102% of their mean size", "signs": "agree"}, "energy_over_that_on_the_face_eV": {"rev-vdW-DF2": 0.25, "RPBE": 0.28, "BEEF-vdW": 0.32, "r²SCAN+rVV10": 0.29, "range": "0.07 eV, 25% of their mean size", "signs": "agree"}, "in_rev-vdW-DF2": {"depth_Å": 1.57, "height_over_the_clean_face's_outermost_atoms_Å": -2.32, "nearest_neighbours_Å": {"Al": [1.87, 2.01], "Ti": [1.93, 1.94]}, "bader_charge_e": -0.89, "largest_move_of_a_film_atom_Å": 0.29, "strain_energy_of_the_film_without_its_guests_on_the_structures_mesh_eV": 0.17, "wavenumbers_cm-1": "499 791 1230", "it_and_its_neighbours_Å": "H 0.00 0.00 -2.32; Al -0.80 -0.82 -0.84; Ti -0.70 -0.72 -3.97; Ti 1.57 0.48 -1.29; Al -0.58 1.90 -2.66"}}, "deep": {"formation_energy_eV": {"from": "½ H2, in the gas", "rev-vdW-DF2": 0.08, "RPBE": 0.25, "BEEF-vdW": 0.28, "r²SCAN+rVV10": 0.08, "range": "0.20 eV, 116% of their mean size", "signs": "agree"}, "energy_over_that_on_the_face_eV": {"rev-vdW-DF2": 0.23, "RPBE": 0.25, "BEEF-vdW": 0.28, "r²SCAN+rVV10": 0.25, "range": "0.05 eV, 20% of their mean size", "signs": "agree"}, "in_rev-vdW-DF2": {"depth_Å": 3.19, "height_over_the_clean_face's_outermost_atoms_Å": -3.81, "nearest_neighbours_Å": {"Ti": [1.79], "Al": [1.92, 1.93, 2.13, 2.13]}, "bader_charge_e": -1.08, "largest_move_of_a_film_atom_Å": 0.11, "strain_energy_of_the_film_without_its_guests_on_the_structures_mesh_eV": 0.11, "wavenumbers_cm-1": "510 666 1477", "it_and_its_neighbours_Å": "H 0.00 0.00 -3.81; Ti 0.83 -1.57 -4.02; Al 1.06 1.03 -2.58; Al -1.45 -0.30 -2.58; Al 1.05 0.99 -5.39; Al -1.41 -0.31 -5.39"}}}, "barriers": {"rates": "By transition-state theory for one atom, at kT/h over the highest in free energy of the top and the two states, with no tunnelling or count of equivalent paths. Only that atom vibrates, harmonically and as in rev-vdW-DF2, with modes under 50 cm⁻¹ raised to that. At a top it has the two modes across its own motion.", "°C": [200, 300, 400], "from the face to the shallow state": {"route": "PET-MAD's route has 1 saddle. DFT tried the tops of 3 routes.", "inward": {"barrier_eV": {"rev-vdW-DF2": 0.5, "RPBE": 0.51, "BEEF-vdW": 0.56, "r²SCAN+rVV10": 0.55, "range": "0.06 eV, 11% of their mean size"}, "rev-vdW-DF2_zero_point_change_to_the_top_eV": -0.01, "rev-vdW-DF2_prefactor_at_300_°C_per_s": "8.9e+12", "log10_rate_constant_per_s": {"rev-vdW-DF2": [7.6, 8.6, 9.3], "RPBE": [7.5, 8.5, 9.2], "BEEF-vdW": [7.0, 8.1, 8.8], "r²SCAN+rVV10": [7.1, 8.2, 8.9], "range": [0.6, 0.5, 0.5]}}, "outward": {"barrier_eV": {"rev-vdW-DF2": 0.25, "RPBE": 0.24, "BEEF-vdW": 0.24, "r²SCAN+rVV10": 0.26, "range": "0.02 eV, 8% of their mean size"}, "rev-vdW-DF2_zero_point_change_to_the_top_eV": 0.0, "rev-vdW-DF2_prefactor_at_300_°C_per_s": "7.6e+12", "log10_rate_constant_per_s": {"rev-vdW-DF2": [10.1, 10.6, 11.0], "RPBE": [10.3, 10.8, 11.1], "BEEF-vdW": [10.2, 10.7, 11.0], "r²SCAN+rVV10": [10.1, 10.6, 10.9], "range": [0.2, 0.2, 0.2]}}, "top_in_rev-vdW-DF2": {"depth_Å": 1.05, "height_over_the_clean_face's_outermost_atoms_Å": -1.73, "nearest_neighbours_Å": {"Al": [1.79, 1.81, 2.22], "Ti": [1.82]}, "bader_charge_e": -1.05, "largest_move_of_a_film_atom_Å": 0.34, "strain_energy_of_the_film_without_its_guests_on_the_structures_mesh_eV": 0.25, "wavenumbers_cm-1": "1234 1363", "it_and_its_neighbours_Å": "H 0.00 0.00 -1.73; Al -0.59 -1.44 -0.85; Al -0.44 1.45 -2.72; Ti 1.76 -0.02 -1.25; Al -0.43 1.32 0.00"}, "minima_on_its_two_sides_in_rev-vdW-DF2": {"outer": {"is": "on the face", "depth_Å": -0.69, "eV_against_the_top_on_the_structures_mesh": -0.51}, "inner": {"is": "shallow", "depth_Å": 1.57, "eV_against_the_top_on_the_structures_mesh": -0.25}}}, "from the shallow state to the deep state": {"route": "PET-MAD's route has 2 saddles, of which DFT tried the highest 2.", "inward": {"barrier_eV": {"rev-vdW-DF2": 0.19, "RPBE": 0.18, "BEEF-vdW": 0.18, "r²SCAN+rVV10": 0.2, "range": "0.02 eV, 11% of their mean size"}, "rev-vdW-DF2_zero_point_change_to_the_top_eV": 0.0, "rev-vdW-DF2_prefactor_at_300_°C_per_s": "7.8e+12", "log10_rate_constant_per_s": {"rev-vdW-DF2": [10.9, 11.2, 11.5], "RPBE": [11.0, 11.3, 11.6], "BEEF-vdW": [10.9, 11.3, 11.6], "r²SCAN+rVV10": [10.7, 11.1, 11.4], "range": [0.3, 0.2, 0.2]}}, "outward": {"barrier_eV": {"rev-vdW-DF2": 0.21, "RPBE": 0.21, "BEEF-vdW": 0.21, "r²SCAN+rVV10": 0.25, "range": "0.04 eV, 18% of their mean size"}, "rev-vdW-DF2_zero_point_change_to_the_top_eV": -0.01, "rev-vdW-DF2_prefactor_at_300_°C_per_s": "7.6e+12", "log10_rate_constant_per_s": {"rev-vdW-DF2": [10.7, 11.1, 11.4], "RPBE": [10.7, 11.1, 11.4], "BEEF-vdW": [10.7, 11.1, 11.4], "r²SCAN+rVV10": [10.4, 10.8, 11.1], "range": [0.3, 0.3, 0.3]}}, "top_in_rev-vdW-DF2": {"depth_Å": 1.61, "height_over_the_clean_face's_outermost_atoms_Å": -2.4, "nearest_neighbours_Å": {"Ti": [1.8], "Al": [1.83, 1.83]}, "bader_charge_e": -0.93, "largest_move_of_a_film_atom_Å": 0.29, "strain_energy_of_the_film_without_its_guests_on_the_structures_mesh_eV": 0.15, "wavenumbers_cm-1": "1035 1434", "it_and_its_neighbours_Å": "H 0.00 0.00 -2.40; Ti -0.02 -0.84 -4.00; Al -0.05 -0.97 -0.85; Al 0.14 1.81 -2.66"}, "minima_on_its_two_sides_in_rev-vdW-DF2": {"outer": {"is": "shallow", "depth_Å": 1.56, "eV_against_the_top_on_the_structures_mesh": -0.18}, "inner": {"is": "shallow", "depth_Å": 1.87, "eV_against_the_top_on_the_structures_mesh": -0.1}}}}, "run_times": ["rev-vdW-DF2 single points on a crystal at several volumes in VASP (4 atoms): 546 s on 16 vCPUs (AMD EPYC).", "RPBE single points on a crystal at several volumes in VASP (4 atoms): 60 s on 16 vCPUs (AMD EPYC).", "BEEF-vdW single points on a crystal at several volumes in VASP (4 atoms): 553 s on 16 vCPUs (AMD EPYC).", "r²SCAN+rVV10 single points on a crystal at several volumes in VASP (4 atoms): 242 s on 16 vCPUs (AMD EPYC).", "a search with the learned potential PET-MAD, 6 runs (54 to 55 atoms): 21 to 776 s each on 16 vCPUs (AMD EPYC).", "rev-vdW-DF2 relaxation of a slab in VASP, with the learned potential PET-MAD choosing the steps, 15 runs (54 to 55 atoms): 452 to 1,204 s each on 16 vCPUs (AMD EPYC, Intel Xeon).", "rev-vdW-DF2 single point on a slab in VASP, with Bader's charges by critic2, 8 runs (54 to 55 atoms): 363 to 1,061 s each on 16 vCPUs (AMD EPYC).", "RPBE, BEEF-vdW and r²SCAN+rVV10 single points on a slab in VASP, 6 runs (54 to 55 atoms): 1,892 to 2,965 s each on 16 vCPUs (AMD EPYC).", "rev-vdW-DF2 test for spin in VASP (54 atoms): 953 s on 16 vCPUs (AMD EPYC).", "rev-vdW-DF2 test for spin, force constants of a guest, and single point without it in VASP, 5 runs (55 atoms): 1,679 to 4,236 s each on 16 vCPUs (AMD EPYC, Intel Xeon).", "rev-vdW-DF2 search for a saddle in VASP, with the learned potential PET-MAD choosing the steps, 5 runs (55 atoms): 728 to 1,856 s each on 16 vCPUs (AMD EPYC).", "rev-vdW-DF2 relaxations from a saddle's two sides in VASP, with the learned potential PET-MAD choosing the steps, 2 runs (55 atoms): 1,376 to 1,518 s each on 16 vCPUs (AMD EPYC, Intel Xeon).", "rev-vdW-DF2 band between two minima in VASP, with the learned potential PET-MAD choosing the steps (55 atoms): 2,765 s on 32 vCPUs (Intel Xeon).", "rev-vdW-DF2 relaxation of a molecule, and its single points in four functionals, in VASP (2 atoms): 132 s on 16 vCPUs (AMD EPYC)."]}